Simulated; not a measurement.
{"formula": "AgGaGeO4", "space_group": "I-4", "property": "lattice thermal conductivity", "of": {"temperature_K": 300}, "method": {"name": "the phonons' Boltzmann equation with three-phonon, four-phonon and isotope scattering, and wave-like tunnelling between branches, on forces from r²SCAN", "program": "The DFT code, phono3py 4.13 and FourPhonon 1.3, with our own scripts for the force constants", "known_error": "In our test of r²SCAN near 300 K on 44 crystals that are bonded in three dimensions, it lay typically 13% above single crystals' measured values and 50% above polycrystals', and one in ten was off by a factor of 2."}, "notes": ["The crystal is taken as perfectly ordered, and any mixing of its elements on one kind of site, as in a solid solution, would usually lower the conductivity, and greatly if their masses differ widely.", "The conductivity is a mean over directions, for the perfect lattice as it is at 0 K, whether or not that survives to this temperature.", "The force constants were fitted to the forces in 206 randomly displaced supercells, with Born charges found by perturbation theory with r²SCAN.", "The strongest bonds set the cubic forces' share, which says little of a loosely held atom.", "The carriers' medians are weighted by the heat that each mode carries, and that of the free path needn't be the product of the other two. These medians follow whichever modes still carry the heat, so more scattering can raise them.", "Branches are counted from the lowest at each wavevector.", "The phonons' mesh has 1,694 wavevectors, and a listed mode's share of the heat is that of all its equivalent wavevectors together. The modes nearest Γ also stand for the longer waves that the mesh misses, so their shares, and those of the lowest frequencies, depend on the mesh. The four-phonon rates are sampled at random, so the lifetime and share of a mode that is scattered mostly that way can be far off.", "Tunnelling between branches is in the conductivity, and is left out of the shares of the heat and of the medians.", "Wavevectors q are in the reciprocal axes of the conventional cell.", "The remaining notes are on the crystal's structure and ground state.", "r²SCAN puts Cu's and Ag's filled d levels too high, so such a compound's gap is typically 0.8 to 1.5 eV too narrow, and can close."], "structure": {"cell": {"a": 5.148, "c": 7.786}, "sites": [["Ag", "2a", 0, 0, 0], ["Ga", "2b", 0, 0, 0.5], ["Ge", "2c", 0, 0.5, 0.25], ["O", "8g", 0.1525, 0.2603, 0.3738]], "relaxed_in": "r²SCAN", "starting_structure": "a calculated one from the Alexandria database"}, "values": {"conductivity_W_per_m_K": 2.5, "conductivity_by_axis_W_per_m_K": {"a": 2.7, "b": 2.7, "c": 2.1}, "isotopically_pure_conductivity_W_per_m_K": 2.5, "conductivity_in_100_nm_grains_W_per_m_K": 1.9, "conductivity_by_axis_within_one_100_nm_grain_W_per_m_K": {"a": 2.0, "b": 2.0, "c": 1.5}, "frequency_below_which_heat_is_carried_in_100_nm_grains_cm-1": {"50%": 55, "90%": 183}, "percent_of_heat_by_the_lowest_three_branches_in_100_nm_grains": 63, "lattice_thermal_diffusivity_mm2_per_s": 1.2, "isochoric_heat_capacity_MJ_per_m3_K": 2.14, "heat_carriers": {"median_free_path_nm": 17, "median_speed_km_per_s": 1.8, "median_lifetime_ps": 9.7, "percent_of_heat_capacity_that_carries_half_the_heat": 1.1}, "frequency_below_which_heat_is_carried_cm-1": {"50%": 37, "90%": 150}, "percent_of_heat_by_frequency_cm-1": {"0 to 25": 30, "25 to 50": 31, "50 to 75": 11, "75 to 100": 7, "100 to 125": 7, "125 to 150": 4, "150 to 175": 2, "175 to 200": 2, "200 to 225": 0, "225 to 250": 2, "over 250": 4}, "percent_of_heat_by_branch": {"1": 26, "2": 28, "3": 18, "4": 5, "5": 5, "6": 7, "7 to 21": 10}, "modes_that_carry_the_most_heat": [{"branch": 1, "at": "q = (1/11, 0, 0)", "equivalent_wavevectors": 4, "frequency_cm-1": 9, "speed_km_per_s": 1.6, "lifetime_ps": 220, "percent_of_heat": 4.5}, {"branch": 2, "at": "q = (1/11, 0, 0)", "equivalent_wavevectors": 4, "frequency_cm-1": 13, "speed_km_per_s": 2.1, "lifetime_ps": 120, "percent_of_heat": 4.2}, {"branch": 3, "at": "q = (1/11, 0, 0)", "equivalent_wavevectors": 4, "frequency_cm-1": 27, "speed_km_per_s": 4.5, "lifetime_ps": 24, "percent_of_heat": 3.5}, {"branch": 1, "at": "q = (1/11, 0, 1/7)", "equivalent_wavevectors": 8, "frequency_cm-1": 14, "speed_km_per_s": 1.6, "lifetime_ps": 88, "percent_of_heat": 3.0}, {"branch": 3, "at": "q = (1/11, 0, 1/7)", "equivalent_wavevectors": 8, "frequency_cm-1": 37, "speed_km_per_s": 4.1, "lifetime_ps": 13, "percent_of_heat": 2.9}, {"branch": 2, "at": "q = (1/11, 0, 1/7)", "equivalent_wavevectors": 8, "frequency_cm-1": 20, "speed_km_per_s": 2.3, "lifetime_ps": 38, "percent_of_heat": 2.7}, {"branch": 3, "at": "q = (0, 0, 1/7)", "equivalent_wavevectors": 2, "frequency_cm-1": 25, "speed_km_per_s": 3.9, "lifetime_ps": 38, "percent_of_heat": 2.3}, {"branch": 1, "at": "q = (1/11, 1/11, 1/7)", "equivalent_wavevectors": 8, "frequency_cm-1": 17, "speed_km_per_s": 1.7, "lifetime_ps": 58, "percent_of_heat": 1.9}], "heat_capacity_weighted_anharmonic_linewidth_percent_of_frequency": 3.3, "cubic_forces_at_classical_thermal_displacements_percent_of_harmonic": 17, "four_phonon_percent_of_heat_carrying_phonons_scattering": 18, "tunnelling_percent_of_conductivity": 8}, "ground_state": {"method": "r²SCAN", "program": "dft", "energy_above_hull_meV_per_atom": 67, "magnetic_order": "none"}, "notes_on_the_results": {"notes": ["The conductivity would be 21% higher without four-phonon scattering, and 1% lower in the relaxation-time approximation.", "Our own correction for the longest sound waves, which phono3py's mesh samples poorly, gives 12% of the conductivity.", "The grains' walls are taken to scatter every phonon. The conductivity in grains includes 0.20 W/(m K) of tunnelling, which was calculated again with the walls' scattering added to the modes' widths. The values by axis within one grain include tunnelling.", "Tunnelling isn't calculated again for the mean values without four-phonon scattering and with one isotope of each element, but is held at 0.20 W/(m K).", "By the fitted force constants, the lowest optical mode at Γ is 67 cm⁻¹, moving the atoms mostly along c, with 65% of its kinetic energy on Ag and 16% on Ga; and the lowest mode of the waves that double the cell, at q = (1/2, 0, 1/2), is 33 cm⁻¹, moving the atoms mostly along c, with 59% of its kinetic energy on Ag, 15% on Ge, 13% on O and 13% on Ga. Under 40 cm⁻¹ the fit can be off by tens of cm⁻¹, and can hide a weak instability. A mode can be low because its atoms are heavy, so these shares needn't show which atom is held most loosely.", "A separate calculation of its harmonic spectrum, by frozen waves, found no imaginary mode at its own wavevectors."]}, "run_times": {"this_property": ["Drawing of randomly displaced supercells: 2 s on 4 vCPUs (AMD EPYC).", "r²SCAN single point, 182 runs: from 10 s (28 atoms, 12 k-points) to 27 s (35 atoms, 12 k-points) on 4 vCPUs (AMD EPYC), summing to 51 min.", "r²SCAN single point, 28 runs: from 7 s to 15 s (both of those: 35 atoms, 16 k-points) on 16 vCPUs (AMD EPYC), summing to 4.8 min.", "r²SCAN DFPT permittivity and Born charges with their ground state (7 atoms, 144 k-points, further k-points of its own for the field's response): 15 s on 16 vCPUs (AMD EPYC).", "phono3py and FourPhonon, phonon Boltzmann transport with three-phonon scattering and randomly sampled four-phonon processes, after a fit of force constants to given forces (7 atoms, 1,694 three-phonon q-points): 6.0 min on 16 vCPUs (AMD EPYC).", "Together these used 6.3 vCPU-hours."]}}